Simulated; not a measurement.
{"formula": "Sr2GaBi4", "space_group": "I4/mmm", "property": "plasma frequency and Fermi velocity", "method": {"name": "r²SCAN+rVV10", "program": "The DFT code and BoltzTraP2 26.3.1", "known_error": "In our tests on 28 metals, its plasma frequencies missed the measured ones by 13% in the median and were mostly too high, most of all in the magnets Fe and FeSn, at 1.7 and 2.6 times the measured."}, "notes": ["BoltzTraP2 interpolated the bands from 10563 irreducible k-points. The sums over the Fermi surface are at 300 K, without spin–orbit coupling. The plasma frequency is Drude's, unscreened. All electrons are taken to have one mean free path λ, which isn't calculated. Correlations that make electrons heavier are left out."], "values": {"plasma_frequency_eV": 6.08, "rms_fermi_velocity_1e5_m_per_s": 11.9, "resistivity_times_mean_free_path_1e-16_ohm_m2": 16.5, "lowest_plasma_frequency_eV": 2.49, "highest_plasma_frequency_eV": 7.24, "resistivity_times_mean_free_path_along_best_axis_1e-16_ohm_m2": 12.0, "resistivity_times_mean_free_path_along_worst_axis_1e-16_ohm_m2": 66.3}, "structure": {"cell": {"a": 6.715, "c": 10.187}, "sites": [["Sr", "4c", 0, 0.5, 0], ["Ga", "2a", 0, 0, 0], ["Bi", "8f", 0.25, 0.25, 0.25]], "relaxed_in": "r²SCAN+rVV10", "starting_structure": "a calculated one from the Alexandria database"}, "ground_state": {"method": "r²SCAN+rVV10", "program": "dft", "energy_above_hull_meV_per_atom": 103, "magnetic_order": "none"}, "notes_on_the_results": {"notes": ["The plasma frequency is 7.24 eV in the ab plane and 2.49 along c, with a root mean square of 6.08. On their own k-mesh, these sums have 0.33 states per eV and atom at the Fermi level.", "The resistivity times λ is 12.0 × 10⁻¹⁶ Ω m² in the ab plane and 66.3 along c, with a harmonic mean of 16.5."]}, "run_times": {"this_property": ["r²SCAN+rVV10 single point with band energies (7 atoms, 200 k-points, bands at 40 k-points): 14 s on 4 vCPUs (AMD EPYC).", "r²SCAN+rVV10 single point with band energies, 16 runs (7 atoms, 200 k-points): from 11 s (bands at 102 k-points) to 57 s (bands at 2,641 k-points) on 16 vCPUs (AMD EPYC), summing to 7.6 min.", "BoltzTraP2, band interpolation and Boltzmann transport, 5 runs (7 atoms): from 15 s (5 bands, 40 irreducible k-points) to 31 s (6 bands, 572 irreducible k-points) on 4 vCPUs, summing to 2.1 min.", "BoltzTraP2, band interpolation and Boltzmann transport, 2 runs (7 atoms, 6 bands): 82 s (3,759 irreducible k-points) and 11 min (10,563 irreducible k-points) on 32 vCPUs (AMD EPYC).", "Together these used 8.7 vCPU-hours."]}}